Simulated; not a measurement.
{"formula": "Y6P5Se", "space_group": "C2/m", "property": "surface energy and work function", "of": {"face": "(1 3 1)", "termination": "Y6P5Se, with Y6P5Se at 2.85 Å beneath it as cut"}, "method": {"name": "r²SCAN on a slab", "program": "dft", "known_error": "In our r²SCAN tests, work functions were 0.2 eV too low on average and up to 0.7 (37 faces of 16 crystals), and five elements' mean surface energies within 21% of measurement; compounds' are untested."}, "notes": ["The surface stress is rough: in our test on one face of a metal, it went from 0.8 to 1.9 N/m with the mesh and the thickness.", "The cut breaks 10.3 Y–P (2.79 to 2.85 Å) and 2.1 Y–Se (2.92 Å) bonds per nm², for the two new faces together.", "The slab is bare and stoichiometric. A learned potential (PET-OMat) chose its cut and starting positions, from which r²SCAN relaxed it. A reconstruction may have been missed, and no other thickness was tried."], "values": {"surface_energy_J_per_m2": 0.79, "work_function_eV": 3.35, "tensile_surface_stress_averaged_over_directions_N_per_m": 1.5, "outer_atoms_move_out_from_slab_middle_A": {"Y": -0.12, "P": 0.05, "Se": 0.15}}, "structure": {"cell": {"a": 6.977, "b": 12.073, "c": 6.972, "beta": 109.53}, "sites": [["Y", "4i", 0.2425, 0, 0.7554], ["Y", "8j", 0.2436, 0.1713, 0.245], ["P", "2a", 0, 0, 0], ["P", "4g", 0, 0.3357, 0], ["P", "4h", 0, 0.1669, 0.5], ["Se", "2d", 0, 0.5, 0.5]], "relaxed_in": "r²SCAN", "starting_structure": "a calculated one from the Alexandria database", "slab": {"atoms": 48, "thickness_A": 11.4, "surface_cell": {"a": 9.0, "b": 11.39, "gamma": 71.6}}}, "ground_state": {"method": "r²SCAN", "program": "dft", "energy_above_hull_meV_per_atom": 0, "magnetic_order": "none"}, "run_times": {"this_property": ["The learned potential PET-OMat, first guess at the structure, which DFT may not use (12 atoms): 9 s on 4 vCPUs (AMD EPYC).", "The learned potential PET-OMat, screening and relaxations of candidate slabs, 3 runs (at most 112 atoms): from 31 s (1 face) to 3.1 min (17 faces) on 16 vCPUs (AMD EPYC), summing to 4.3 min.", "r²SCAN relaxation in a fixed cell, 3 runs (cell with vacuum, 5 steps): from 45 s (48 atoms, 20 k-points) to 72 s (48 atoms, 15 k-points) on 16 vCPUs, summing to 2.9 min.", "r²SCAN single point, 6 runs: from 23 s (12 atoms, 805 k-points) to 84 s (48 atoms, 35 k-points, cell with vacuum) on 16 vCPUs, summing to 5.9 min.", "Together these used 3.5 vCPU-hours.", "These runs were for 3 cuts of its faces together."]}}